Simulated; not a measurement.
{"formula": "Sn3Se2S2", "space_group": "C2/m", "property": "shifts of the vibrations at Γ with pressure", "method": {"name": "harmonic modes at Γ, from force constants by displacements in r²SCAN+rVV10, in cells with 2% less and more volume, with the shape and atoms relaxed", "program": "The DFT code, with our own scripts for the modes and their slopes", "known_error": "In our tests on 14 insulators without moments, half of 62 measured slopes, all under 10 cm⁻¹ per GPa, were met within 0.4, and nine in ten within 1.1."}, "notes": ["A Grüneisen parameter is −d ln ν/d ln V, and a slope is that times the frequency over the bulk modulus, both at zero pressure and 0 K.", "Under 50 cm⁻¹ neither a Grüneisen parameter nor a slope counts as a value, since a small error in the forces can change them much.", "In our tests, two codes' Grüneisen parameters differed by up to 0.15 for lines above 170 cm⁻¹, and mostly by up to 0.4 for those from 90 to 150, and none under 90 was compared. For a line near 90 cm⁻¹ that pressure softens fast, they were −5.9 and −4.4.", "Polar modes are taken at their transverse frequencies.", "The cell's angles change too, so the axes' changes needn't add up to the volume's.", "The values leave out spin–orbit coupling."], "caution": "Some of these results are doubtful; see the notes after them.", "structure": {"cell": {"a": 12.36, "b": 3.861, "c": 9.126, "beta": 116.39}, "sites": [["Sn", "2a", 0, 0, 0], ["Sn", "4i", 0.206, 0, 0.7266], ["Se", "4i", 0.1508, 0, 0.3156], ["S", "4i", 0.3713, 0, 0.0372]], "relaxed_in": "r²SCAN+rVV10", "starting_structure": "a calculated one from the Alexandria database"}, "values": {"highest_mode_slope_cm-1_per_GPa": 9.0, "highest_mode_gruneisen_parameter": 0.66, "least_gruneisen_parameter_of_modes_from_50_cm-1": -0.3, "modes": [{"frequency_cm-1": 49, "symmetry": "Bg", "allowed_in": "Raman", "gruneisen_parameter": null, "slope_cm-1_per_GPa": null, "kinetic_energy_and_motion": "Sn 71%, Se 29%"}, {"frequency_cm-1": 51, "symmetry": "Ag", "allowed_in": "Raman", "gruneisen_parameter": 2.7, "slope_cm-1_per_GPa": 6.6, "kinetic_energy_and_motion": "Sn 69%, Se 29%"}, {"frequency_cm-1": 59, "symmetry": "Bu", "allowed_in": "infrared", "gruneisen_parameter": 0.7, "slope_cm-1_per_GPa": 2.1, "kinetic_energy_and_motion": "Sn 75%"}, {"frequency_cm-1": 75, "symmetry": "Au", "allowed_in": "infrared", "gruneisen_parameter": 0.1, "slope_cm-1_per_GPa": 0.5, "kinetic_energy_and_motion": "Sn 85%"}, {"frequency_cm-1": 85, "symmetry": "Ag", "allowed_in": "Raman", "gruneisen_parameter": 0.3, "slope_cm-1_per_GPa": 1.3, "kinetic_energy_and_motion": "Sn 82%"}, {"frequency_cm-1": 131, "symmetry": "Bu", "allowed_in": "infrared", "gruneisen_parameter": 0.1, "slope_cm-1_per_GPa": 0.4, "kinetic_energy_and_motion": "Sn 60%, Se 28%"}, {"frequency_cm-1": 133, "symmetry": "Au", "allowed_in": "infrared", "gruneisen_parameter": -0.3, "slope_cm-1_per_GPa": -1.7, "kinetic_energy_and_motion": "Se 60%, Sn 37%; stretches Sn–Se"}, {"frequency_cm-1": 137, "symmetry": "Bg", "allowed_in": "Raman", "gruneisen_parameter": 0.0, "slope_cm-1_per_GPa": -0.2, "kinetic_energy_and_motion": "Se 71%, Sn 29%; stretches Sn–Se"}, {"frequency_cm-1": 166, "symmetry": "Ag", "allowed_in": "Raman", "gruneisen_parameter": 0.9, "slope_cm-1_per_GPa": 7.4, "kinetic_energy_and_motion": "Se 80%; stretches Sn–Se"}, {"frequency_cm-1": 180, "symmetry": "Bu", "allowed_in": "infrared", "gruneisen_parameter": -0.09, "slope_cm-1_per_GPa": -0.8, "kinetic_energy_and_motion": "Se 54%, Sn 42%; stretches Sn–Se"}, {"frequency_cm-1": 181, "symmetry": "Ag", "allowed_in": "Raman", "gruneisen_parameter": 0.13, "slope_cm-1_per_GPa": 1.2, "kinetic_energy_and_motion": "Se 72%, Sn 25%; stretches Sn–Se"}, {"frequency_cm-1": 200, "symmetry": "Au", "allowed_in": "infrared", "gruneisen_parameter": 0.74, "slope_cm-1_per_GPa": 7.1, "kinetic_energy_and_motion": "S 77%, Sn 16%; stretches Sn–S"}, {"frequency_cm-1": 211, "symmetry": "Bu", "allowed_in": "infrared", "gruneisen_parameter": 0.4, "slope_cm-1_per_GPa": 4.0, "kinetic_energy_and_motion": "Sn 56%, Se 44%; stretches Sn–Se"}, {"frequency_cm-1": 226, "symmetry": "Bg", "allowed_in": "Raman", "gruneisen_parameter": 1.62, "slope_cm-1_per_GPa": 17.6, "kinetic_energy_and_motion": "S 99%; stretches Sn–S"}, {"frequency_cm-1": 226, "symmetry": "Bu", "allowed_in": "infrared", "gruneisen_parameter": 0.27, "slope_cm-1_per_GPa": 3.0, "kinetic_energy_and_motion": "S 70%, Sn 26%; stretches Sn–S"}, {"frequency_cm-1": 242, "symmetry": "Ag", "allowed_in": "Raman", "gruneisen_parameter": -0.24, "slope_cm-1_per_GPa": -2.8, "kinetic_energy_and_motion": "S 88%; stretches Sn–S"}, {"frequency_cm-1": 258, "symmetry": "Bu", "allowed_in": "infrared", "gruneisen_parameter": -0.28, "slope_cm-1_per_GPa": -3.5, "kinetic_energy_and_motion": "S 80%, Sn 18%; stretches Sn–S"}, {"frequency_cm-1": 285, "symmetry": "Ag", "allowed_in": "Raman", "gruneisen_parameter": 0.66, "slope_cm-1_per_GPa": 9.0, "kinetic_energy_and_motion": "S 97%; stretches Sn–S"}], "bulk_modulus_GPa": 21, "percent_change_of_axes_for_1_percent_of_volume": {"a": 0.52, "b": 0.08, "c": 0.42}}, "ground_state": {"method": "r²SCAN+rVV10", "program": "dft", "energy_above_hull_meV_per_atom": 44, "magnetic_order": "none"}, "notes_on_the_results": {"notes": ["In its harmonic spectrum, by frozen waves, a mode at Γ or on the zone's boundary is too soft, beside the calculation's noise, to be sure of its frequency or that it's real.", "The remaining notes are on the crystal's structure and ground state.", "The crystal's relaxation began in space group P-1 with 7 atoms in the primitive cell, and ended within 0.03 Å of the higher symmetry of space group C2/m.", "At its size, the gap in r²SCAN+rVV10 is typically 20 to 40% too narrow, by our tests, and can be under half the real one."]}, "run_times": {"this_property": ["r²SCAN+rVV10 relaxation in a fixed cell, 11 runs (7 atoms, 240 k-points): from 11 s (1 step) to 40 s (6 steps) on 16 vCPUs (AMD EPYC), summing to 4.4 min.", "r²SCAN+rVV10 finite-difference Γ-point phonons with their ground state, 4 runs (7 atoms): from 95 s (120 k-points) to 7.8 min (520 k-points) on 16 vCPUs, summing to 24 min.", "Together these used 7.5 vCPU-hours."]}}